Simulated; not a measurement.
{"formula": "BaAg2PdF6", "space_group": "C2/m", "property": "point defect", "of": {"defect": "Ba on Ag's site"}, "method": {"name": "r²SCAN supercell at one k-point, searched from several starting structures in PBEsol, relaxed in VASP, given its energies by single points in our DFT code, corrected for its size, and set against HSE06's band edges", "program": "VASP 6.6.1 for the supercells' structures, with our DFT code for their energies, our DFT code for the band edges and the permittivity, and pydefect 0.10.1 for the correction", "known_error": "This sort of defect wasn't checked systematically, but donors' levels deeper than 0.1 eV were 0.4 eV from measured ones on average, and anion vacancies' 0.6 eV; formation energies were 0.5 eV off for Schottky and Frenkel pairs, nearly all in halides, and a like calculation of neutral oxygen vacancies was 0.8 eV off. All those tests but the oxygen vacancies' had VASP's energies for the supercells, and not our DFT code's. The cells weren't relaxed again in our DFT code, which would usually change the energies only slightly. A capture's relaxation and emission peak are more sensitive to that."}, "notes": ["Charges from +1 to −3 were calculated, in a supercell of 60 atoms whose images lie 9.9 Å apart. There, at one mean-value k-point, away from Γ, VASP relaxed 20 defect structures with PBEsol, and then, with r²SCAN, the best at each charge that the defect held. A relaxation stops, often at its first step in the second functional, once it is predicted to gain under 4 meV more in the first or 8 meV in the second, and that gain is counted. One that runs out of steps may have up to 50 meV left. The size correction (after Kumagai and Oba) uses a static permittivity of 6.7 to 9.4 by axis.", "The remaining notes are on the crystal's structure and ground state.", "r²SCAN puts Cu's and Ag's filled d levels too high, so such a compound's gap is typically 1 to 2 eV too narrow, and can close."], "caution": "Some of these results are doubtful; see the notes after them.", "structure": {"cell": {"a": 9.145, "b": 5.772, "c": 6.689, "beta": 114.13}, "sites": [["Ag", "4i", 0.213, 0, 0.6998], ["Ba", "2a", 0, 0, 0], ["Pd", "2d", 0, 0.5, 0.5], ["F", "4e", 0.25, 0.25, 0], ["F", "8j", 0.0815, 0.2552, 0.3659]], "relaxed_in": "r²SCAN", "starting_structure": "a calculated one from the Alexandria database"}, "values": {"host_band_gap_eV": 3.29, "stable_charges": [1, 0], "further_charges_may_be_stable": true, "transition_levels": [{"charges": "+1/0", "above_valence_band_eV": 1.73, "below_conduction_band_eV": 1.56}], "formation_energy_with_fermi_level_at_valence_band_top_eV": {"+1": 0.13, "0": 1.86}, "formation_energy_with_fermi_level_in_mid_gap_eV": 1.78, "growth_for_these_energies": {"favours_the_defect": "most", "chemical_potentials_from_elements_at_0_K_eV": {"Ba": -8.54, "Ag": -0.31}, "in_equilibrium_with": ["the phases into which the crystal would decompose, in its place", "solid AgF from our own calculations", "solid Ag₂PdF₄ (structure by analogy)", "solid Ba₂PdF₆ from the Materials Project", "solid Ag₅F₄ from our own calculations"]}, "opposite_growth": {"chemical_potentials_from_elements_at_0_K_eV": {"Ba": -8.58, "Ag": -0.33}, "in_equilibrium_with": ["the phases into which the crystal would decompose, in its place", "solid AgF from our own calculations", "solid Ag₂PdF₄ (structure by analogy)", "solid Ba₂PdF₆ from the Materials Project", "solid BaPdF₆ (structure by analogy)"], "adds_to_formation_energy_eV": 0.02}, "unpaired_electrons": {"+1": 0, "0": 1}, "capture_of_a_carrier": {"charge_before": 0, "captures": "hole", "zero_phonon_line_eV": 1.73, "relaxation_energy_eV": null, "mean_phonon_energy_meV": null, "huang_rhys_factor": null, "classical_barrier_to_nonradiative_capture_eV": null, "emission_peak_if_radiative_eV": null, "emission_width_at_300_K_eV": null}}, "ground_state": {"method": "r²SCAN", "program": "our DFT code", "energy_above_hull_meV_per_atom": 66, "magnetic_order": "none"}, "notes_on_the_results": {"notes": ["Aligned by the mean electrostatic potential, HSE06's valence-band top lies 0.98 eV below r²SCAN's, and its conduction-band bottom 0.90 eV above r²SCAN's, whose gap is 1.41 eV with the supercell's settings. Unless it is said below, a deep level stays put while those edges move, so its depth changes by that edge's shift.", "The formation energies and levels are from single points in our DFT code with r²SCAN, at the same k-point, on the structures that VASP relaxed: the perfect cell's and the defect's at charges of +1, 0, −1 and −2. The elements' energies are our DFT code's too, as the chemical potentials are. The structures, the spins, the orbitals that decide which states count and the relaxation that follows a capture are VASP's. So are r²SCAN's own gap and band edges above, and the energy by which the perfect crystal traps a carrier, which therefore compares only roughly with the energies here.", "At a charge of +1, it has 8 F at 2.50 to 2.80 Å, where Ag had 8 F at 2.38 to 2.94 Å. At a charge of 0, with one unpaired electron and 83% of the atoms' spin on one Pd, it has 8 F at 2.54 to 2.86 Å, where Ag had 8 F at 2.38 to 2.94 Å. At a charge of −1, with two unpaired electrons and 82% of the atoms' spin on three Pd, it has 8 F at 2.56 to 2.82 Å, where Ag had 8 F at 2.38 to 2.94 Å. At a charge of −2, with three unpaired electrons and 83% of the atoms' spin on three Pd, it has 8 F at 2.58 to 2.78 Å, where Ag had 8 F at 2.38 to 2.94 Å.", "These energies put the crystal 66 meV per atom above its competing phases of other formulas, so it is taken as level with them, which narrows the chemical potentials' range or fixes them.", "At a charge of 0 the defect can capture a hole from the valence-band top, which frees 1.73 eV. The energy that the atoms then give to phonons is uncertain, since before they move the captured carrier may lie partly in a band, so it isn't given, and nor is what follows from it. Any error in HSE06's gap passes into these energies. The hole is taken from its band's edge, though by this method it first traps itself in this crystal, by at least 0.83 eV, which would lower the zero-phonon line by as much.", "The spin isn't settled, since with one unpaired electron the charge of −2 lies only about 0.01 eV higher than with three.", "At a charge of −1, but for the move of the conduction-band bottom to HSE06's, electrons are bound hardly more deeply than in the perfect crystal, if at all, and may lie on the host. So that charge isn't counted. Whether a charge more negative than 0 is stable isn't known, since that turns on an energy that this method can't give.", "These numbers aren't settled, and are only for information. With the Fermi level at the valence-band top, the formation energy came out at 4.15 eV at a charge of −1 and 6.50 eV at −2. Counted from the valence-band top, the runs put the level (0/−1) at 2.29 eV and the level (−1/−2) at 2.35 eV.", "F₂ is taken as no richer than at 1000 K and 1 bar, and all else is at 0 K. No growth is in equilibrium with so unstable a crystal. Its own atoms' chemical potentials are on average 0.07 eV higher than those that are used, and one element's may be many times that, which would shift the formation energies, but not the levels.", "Each charge's spin was chosen at a k-point that splits degenerate levels, and in PBEsol unless another came close there, so a higher one may be the true one. This Ba has its usual valence at a charge of +1, so at −2 the last electrons may be trapped on the host's atoms beside it. Only the nearest neighbours are listed, so longer bonds may be left out. In such a compound of Pd, HSE06's gap may be too wide as well as too narrow, and the levels' depths err with it. The edges' error also passes into the formation energies of charged states, and of those with a shallow or localised carrier."]}, "run_times": {"this_property": ["Our DFT code, r²SCAN single point (10 atoms, 60 k-points): 12 s on 4 vCPUs (Intel Xeon).", "Our DFT code, HSE06 single point with band energies (10 atoms, 60 k-points, bands at 3 k-points): 2.1 min on 16 vCPUs (Intel Xeon).", "Our DFT code, r²SCAN single point with band energies (10 atoms, 144 k-points, bands at 4 k-points): 13 s on 4 vCPUs (Intel Xeon).", "Our DFT code, r²SCAN DFPT Γ-point phonons, permittivity and Born charges with their ground state (10 atoms, 96 k-points, further k-points of its own for the field's response): 77 s on 16 vCPUs (Intel Xeon).", "pydefect, finite-size charge corrections, 23 runs: 1 to 3 s each on 4 vCPUs, summing to 48 s.", "Our DFT code, r²SCAN single point, 5 runs (60 atoms, 1 k-point): from 35 s (charged cell) to 79 s (spin-polarised) on 4 vCPUs (Intel Xeon), summing to 5.5 min.", "Its runs, timed or not, include those on the perfect crystal, and any on an element, but not those behind its hull of competing phases."]}}